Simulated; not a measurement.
{"formula": "Y4C2O", "space_group": "Imma", "property": "electric field gradients and quadrupole couplings", "method": {"name": "r²SCAN", "program": "dft", "known_error": "In our tests on 74 crystals, 83 quadrupole couplings of various elements lay typically 10% from the measured ones, and within 25% four times in five, though small ones can be far off."}, "notes": ["The gradients are for atoms at rest. Vzz is the tensor's principal value of largest size. A coupling is the size of eQVzz/h, for the isotope's tabulated quadrupole moment Q (Stone, IAEA, INDC(NDS)-0833, 2021). A site's number counts its element's sites in the structure's order."], "caution": "Some of these results are doubtful; see the notes after them.", "structure": {"cell": {"a": 7.117, "b": 7.199, "c": 10.016}, "sites": [["Y", "8h", 0, 0.0167, 0.2494], ["Y", "8i", 0.2429, 0.25, 0.0055], ["C", "4a", 0, 0, 0], ["C", "4c", 0.25, 0.25, 0.25], ["O", "4b", 0, 0, 0.5]], "relaxed_in": "r²SCAN", "starting_structure": "a calculated one from the Alexandria database"}, "values": {"sites": {"Y1": {"Vzz_1e21_V_per_m2": -3.29, "asymmetry": 0.65}, "Y2": {"Vzz_1e21_V_per_m2": 2.68, "asymmetry": 0.48}, "C1": {"Vzz_1e21_V_per_m2": -0.79, "asymmetry": 0.49}, "C2": {"Vzz_1e21_V_per_m2": -0.47, "asymmetry": 0.58}, "O": {"Vzz_1e21_V_per_m2": 1.15, "asymmetry": 0.04, "Vzz_axis": "at 74° to its shortest bond (to Y)", "isotope": "17O", "quadrupole_coupling_size_MHz": 0.71, "highest_NQR_line_MHz": 0.213}}}, "ground_state": {"method": "r²SCAN", "program": "dft", "energy_above_hull_meV_per_atom": 40, "magnetic_order": "none"}, "notes_on_the_results": {"notes": ["Among the atoms of O, Vzz lies along 2 different directions.", "By Löwdin's projections, O's p orbital along the axis of Vzz holds 1.66 electrons, and the two across it 1.68 each on average. These counts move charge from anions to cations, so they compare only between sites with like neighbours, and to about 0.03 electron. In our tests an imbalance of under 0.2 electron followed the gradient poorly.", "At Y1, Y2, C1 and C2, a coarser mesh of k-points may change the gradient by up to a quarter, or by 0.04 × 10²¹ V/m² where it is small."]}, "run_times": {"this_property": ["r²SCAN single point with electric field gradients, 2 runs (14 atoms): 10 s (7×7×7 k-mesh) and 13 s (9×9×9 k-mesh) on 16 vCPUs (AMD EPYC).", "r²SCAN single point (14 atoms, 7×7×7 k-mesh): 9 s on 16 vCPUs (AMD EPYC).", "Together these used 8.5 vCPU-minutes."]}}